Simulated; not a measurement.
{"formula": "Ag6PdF12", "space_group": "R-3", "property": "a calculation that gave no result", "of": {"calculation": "the phonons' Boltzmann equation", "settings": {"functional": "r2SCAN", "temperature": 300, "grain": 100}}, "method": {"name": "the phonons' Boltzmann equation, for the crystal as relaxed in r²SCAN", "program": "dft"}, "notes": ["The remaining notes are on the crystal's structure and ground state.", "Without a U, r²SCAN can turn an insulating oxide or halide with moments into a metal.", "r²SCAN can give a metal moments that are too large, or that the real one lacks, and can choose the wrong order."], "structure": {"cell": {"a": 10.103, "c": 9.454}, "sites": [["Ag", "18f", 0.044, 0.2507, 0.6516], ["Pd", "3a", 0, 0, 0], ["F", "18f", 0.0194, 0.233, 0.4007], ["F", "18f", 0.0534, 0.1802, 0.8841]], "relaxed_in": "r²SCAN", "starting_structure": "a calculated one from the Alexandria database"}, "ground_state": {"method": "r²SCAN", "program": "dft", "energy_above_hull_meV_per_atom": 3, "magnetic_order": "ferromagnetic"}, "notes_on_the_results": {"notes": ["The conductivity isn't settled, since in 1 of the first 2 pairs of displaced supercells the electrons settled with other magnetic moments than the crystal's at rest. The supercells have other k-points and another smearing than the ground state, which can change a metal's moments too.", "The remaining notes are on the crystal's structure and ground state.", "The ground state's Fermi level lies about 0.3 eV below a gap of about 0.6 eV, with 2 holes between them for every 19 atoms."]}, "run_times": {"this_calculation": ["Drawing of randomly displaced supercells: 2 s on 4 vCPUs (AMD EPYC).", "r²SCAN single point, 4 runs (spin-polarised): from 63 s (57 atoms, 3×3×3 k-mesh) to 2.0 min (95 atoms, 12 k-points) on 16 vCPUs (AMD EPYC), summing to 5.5 min.", "Together these used 88 vCPU-minutes."]}}